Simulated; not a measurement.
{"formula": "MgTi3", "space_group": "P-6m2", "property": "magnetic ground state among collinear orders", "method": {"name": "r²SCAN", "program": "dft", "known_error": "On metals with no moment on V to Ni or in an f shell in our tests, it told rightly whether a magnet has a net moment or is an antiferromagnet in 4 of 7, gave moments to 7 of 18 that have no magnetic order, and made weak magnets' moments several times too large. Its competing phases and elements may have used any of our builds. Put on one zero, their energies agreed within 0.13 meV per atom in nine of ten, but about one magnetic run in fifty ended in another state."}, "notes": ["The moments are spins alone, and a site's is that within a sphere whose radius is about 0.4 of its atom's shortest bond.", "A label such as Ti1 counts that element's sites, in the structure's order."], "caution": "Some of these results are doubtful; see the notes after them.", "structure": {"cell": {"a": 2.964, "c": 9.699}, "sites": [["Mg", "1a", 0, 0, 0], ["Ti", "1b", 0, 0, 0.5], ["Ti", "2h", "1/3", "2/3", 0.2673]], "relaxed_in": "r²SCAN", "starting_structure": "a calculated one from the Open Quantum Materials Database"}, "values": {"magnetic_order": "antiferromagnetic", "kind_of_order_is_decided_in_this_method": false, "net_moment_μB_per_formula_unit": 0.0, "site_moments_μB": {"Ti1": [0.09, -0.09], "Ti2": [0.45, -0.45]}, "list_of_orders": [{"order": "the ground state's order (spins opposed in 2/3 of the Ti2–Ti2 pairs at 2.96 Å and all at 5.19 Å)", "energy_meV_per_magnetic_atom": -0.6}, {"order": "spins opposed in 2/3 of the Ti2–Ti2 pairs at 2.96 Å and none at 5.19 Å (0.3 μB on Ti)", "energy_meV_per_magnetic_atom": -0.5}, {"order": "no moments", "energy_meV_per_magnetic_atom": 0}]}, "ground_state": {"method": "r²SCAN", "program": "dft", "energy_above_hull_meV_per_atom": 103}, "notes_on_the_results": {"notes": ["By their coarse meshes of k-points, the list's energies can be several meV off.", "Learned potentials relaxed some other structures of this formula and put them higher, and DFT didn't calculate them, so one may still be lower.", "The magnetic order is undecided, since the lowest states are too close to rank with confidence. The values are for one of them. Spins are opposed in 2/3 of the Ti2–Ti2 pairs at 2.96 Å. The spins form (101) layers 1.1 to 1.3 Å apart, two up and two down. DFT often gives a metal weak moments that the real one lacks, so this one's may not be real.", "This is the lowest state found from nine collinear starts. The list's distances and energies, per magnetic atom, are from rougher runs with fewer k-points, on the structure relaxed from parallel spins. With the two compared states relaxed and with the full k-points, this state lies 1.6 meV per magnetic atom below the state without moments. The atoms that count as magnetic here are 2/3 of the Ti.", "In its magnetic order, a distortion strains the crystal by up to 1.7% and shifts atoms by up to 0.06 Å, which is averaged out in the structure that is given."]}}